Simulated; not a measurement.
{"step": "AlCl3* → AlCl2* + Cl*", "covered_by": "Cl*, 8 in the cell, or 7.8 a nm²", "face": "IrAl(110)", "about": "Part of a network of reactions for the thermal atomic layer deposition of IrAl on itself. The slab was cut from the crystal at rev-vdW-DF2's lattice (a = 3.006 Å), and is 6.5 Å thick, with its lowest 50% of atoms held and Al and Ir outermost. In rev-vdW-DF2 it had the lowest surface energy, by only 1 to 3%, of 8 endings of 5 low-index faces that aren't polar, each in its smallest cell, at chemical potentials midway between those of the film's equilibria with its two neighbouring solids. In rev-vdW-DF2's tests of this slab with Cl, CO and an adatom, a finer k-mesh than the energies' moved an energy of adsorption by up to 0.04 eV (2.2%), a wider cell (where the site was the same) by 0.02 eV (1.0%), and more held layers by 0.08 eV (4.1%), where the percentages are of those energies' mean size.", "method": "Plane-wave PAW DFT in our DFT code. rev-vdW-DF2 made the structures and vibrations, from starts that learned potentials proposed, and r²SCAN+rVV10, optB88-vdW and RPBE are single points on those structures. optB88-vdW is close kin to rev-vdW-DF2, so their agreement shows little. RPBE has no dispersion, so it binds large fragments too weakly, to the slab and to each other. A star marks what is adsorbed. Energies are electronic, with no zero-point energy unless they say so. PET-MAD ran with D3 dispersion. The slab is Al32Ir32, with its lowest 32 atoms held, in a cell of 1.02 nm² by 25 Å, with a dipole correction. Its k-mesh is 2×2 shifted for structures and 3×3 for energies, which are extrapolated from a Gaussian smearing of 0.2 eV. Each energy had a search for lower electronic states. rev-vdW-DF2's also tested for a magnet, and the other methods have spin only where it found one. In a bond or a structure the slab's atoms are marked (s) and the layer's (l), and z is from the slab's highest atom under the layer alone. Atoms count as bonded within 1.22 times the sum of their covalent radii plus 0.1 Å, and hollows of different stacking aren't told apart. Wavenumbers are with the slab held still, so by the reduced mass the stretch of a bond to one of its atoms is too low, by up to about half where that atom is much the lighter. The layer is held still too, so the stretch of a heavy atom's bond to one of its light atoms can be several times too low. The layer's copies are spectators, and whatever the equation names is added to them. Every structure has that same count, which stay whole on the slab but are arranged anew, and its energy is taken against the layer alone, as its own search arranged it, which needn't be the lowest way. What is added can squeeze the spectators into the rest of a small cell, which can cost more than on a wide face at this coverage. Only a metal atom that is added, bare or in a complex, may bond to spectators, and not if one of its ligands is their like. Any other bond to one counts as another species, and so as another step. Whether such a layer would form, or last at a process's temperature, isn't tested here. Each reactant and product is at its lowest found, in a cell of its own with the whole layer. But AlCl3* was sought by landing the free molecule, so a lower form may lie behind a barrier. A path may pass through such a form, and the values still count from the given one.", "the_layer_alone_in_rev-vdW-DF2": {"copies_by_their_bonds": {"Cl to 2 Al and 1 Ir": 8}}, "search": "The learned potential PET-MAD began 36 scans and 80 guesses with the bonds half made, tried tops in 96 further arrangements of the spectators, and refined the lowest. DFT tried 2 of its lowest paths, and a lower one may exist. Moves between sites, of the spectators too, are taken to be faster than the step.", "known_errors": ["Against 15 barriers of small molecules on Ru, Rh, Ir and NiAl, derived from measurements (three are those of functionals that match molecular beams, one of them RPBE), the mean absolute error was 0.41 eV (46% of the mean size) in rev-vdW-DF2, 0.50 (55%) in r²SCAN+rVV10, 0.35 (39%) in optB88-vdW and 0.16 (18%) in RPBE. On average rev-vdW-DF2 put the 7 from the gas 0.56 eV (77%) too low, the 5 splittings on the surface 0.29 eV (31%) too low and the 3 recombinations 0.28 eV (22%) too high. In rev-vdW-DF2, 29 differences between them of over 0.2 eV (0.87 on average) were 58% off, and 86% had the right sign. So rev-vdW-DF2 missed our pass mark (0.2 eV and 25%, with differences under 50% off and 85% right in sign). RPBE met it. Trends between faces are barely tested. No measured case had a halogen, a precursor or a large ligand, or was on Mo or a silicide.", "In all 26 whole reactions that were checked against tabulated enthalpies (of metal halides, carbonyls and RuO₄), all four methods put the way from the gaseous precursor to the film too far uphill, by a mean 1.6 to 1.9 eV a molecule (47% to 57% of the mean size). Their spread doesn't show this error, and how it's shared among the steps is unknown.", "That check is of clean faces. Among spectators only two values were checked, water's binding among O on Ru and CO's barrier to burning among O on Rh (with 0.44 of a layer, against the measured 0.5), and the mean absolute error was 0.18 eV (20% of the mean size) in rev-vdW-DF2, 0.33 (37%) in r²SCAN+rVV10, 0.18 (21%) in optB88-vdW and 0.27 (30%) in RPBE. These are too few for a pass.", "A lower arrangement may exist. A fragment that is no step's reactant has seldom had such a start.", "Of 161 random states and tops on covered faces, a search twice as long from another seed found one lower by over 0.1 eV for 29 (18%), by 1.12 eV at most, and only a higher one for 25. It found one for 1 of the 2 that had none.", "In 14 random cases with no spin in the narrower cells, VASP's r²SCAN+rVV10 gave the saddles' heights over their two ends within 0.008 eV of this program's on average (1.0% of their mean size), and 0.04 eV at worst."], "outcome": "On the lowest proposed path DFT couldn't converge this step's saddle, so the barrier is only an estimate, which may be too high or too low. The top is no stationary point: DFT relaxed it with its reacting coordinates held where PET-MAD's path was highest, and with springs on any other bond within the adsorbate that was about to part. ", "top_above_the_reactants_eV": {"clean": {"rev-vdW-DF2": 0.26, "r²SCAN+rVV10": 0.16, "optB88-vdW": 0.32, "RPBE": 0.35}}, "top_above_the_free_molecule_eV": {"clean": {"rev-vdW-DF2": -1.82, "r²SCAN+rVV10": -2.14, "optB88-vdW": -1.75, "RPBE": -0.72}}, "in_rev-vdW-DF2": {"apart": {"AlCl3*": "Al to 1 Ir; Cl to 1 Ir", "Cl*": "Cl to 1 Al"}, "at_the_top": {"bonds_to_the_slab_Å": {"Al1–Ir(s)": [2.53], "Cl3–Ir(s)": [2.51], "Cl3–Al(s)": [2.54, 2.79]}, "own_bonds_Å": {"Al1–Cl2": 2.15, "Al1–Cl3": 2.84, "Al1–Cl4": 2.17}, "bader_charge_e": -0.02, "bader_charges_e": {"Al1": 2.13, "Cl2": -0.77, "Cl3": -0.63, "Cl4": -0.75}, "work_function_eV": {"the_layer_alone": 5.58, "with_it": 6.2}, "wavenumbers_cm-1": "11 72 86 114 123 138 146 176 217 238 443 463", "to_the_nearest_spectators_Å": ["Al1–Cl(l) 2.92", "Cl4–Cl(l) 3.14", "Cl2–Cl(l) 3.18"], "structure_Å": "Al1 0.00 0.00 2.21; Cl2 0.06 1.70 3.51; Cl3 -2.40 -1.48 1.83; Cl4 0.23 -1.51 3.75; Ir(s) 0.02 0.21 -0.31; Al(s) -2.55 0.26 -0.01; Al(s) -4.17 -2.17 -0.21; Ir(s) -1.62 -2.26 -0.42; Cl(l) 2.56 -1.32 1.71; Cl(l) 0.60 -3.86 1.69; Cl(l) -0.31 4.25 1.64"}}, "notes": ["On the clean face, the saddle's mode hardly changes the reacting Al–Cl distance, so it's mainly another motion, such as a turn, a slide or an approach to the slab.", "In rev-vdW-DF2, r²SCAN+rVV10, optB88-vdW, RPBE the reactant lies above the free molecule at this structure, so barriers and rates from that state mean little there."], "doubts": ["Some of these results are doubtful; see the notes after them."], "notes_on_the_results": {"doubts": ["In rev-vdW-DF2 2 of 5 starts of AlCl3* didn't stay as they were. The lowest of those bonded to a spectator, or changed or pushed off one, 1.59 eV below the given state, which may be short-lived.", "On PET-MAD 6 of 56 starts of AlCl3* broke up, so it may split where it reaches the slab, as most of those starts put it in a ready hole in the layer. Its state is only the lowest that stayed whole."]}, "run_times": ["a search for a fragment's layers with the learned potential PET-MAD (80 atoms): 2,032 s on 16 vCPUs (AMD EPYC).", "anneals by molecular dynamics, and relaxations with a learned potential, and not DFT (72 atoms): 93 s on one shared H100.", "relaxations with a learned potential, and not DFT (72 atoms): 2 s on one shared H100.", "rev-vdW-DF2 relaxation of a slab in our DFT code, 4 runs (72 atoms): 51 to 196 s each on 16 vCPUs (AMD EPYC, Intel Xeon).", "rev-vdW-DF2 single point on a slab in our DFT code, with a search for lower electronic states, 4 runs (72 to 76 atoms): 19 to 331 s each on 16 vCPUs (AMD EPYC, Intel Xeon).", "a search for a fragment's poses with the learned potential PET-MAD (68 atoms): 515 s on 16 vCPUs (AMD EPYC).", "a search for a step's saddles with the learned potential PET-MAD, 2 runs (68 to 76 atoms): 404 to 896 s each on 16 vCPUs (AMD EPYC, Intel Xeon).", "a search for a fragment's poses among spectators with the learned potential PET-MAD (76 atoms): 362 s on 16 vCPUs (Intel Xeon).", "rev-vdW-DF2 search for a saddle and its ends in our DFT code, with the learned potential PET-MAD choosing the steps (76 atoms): 657 s on 16 vCPUs (AMD EPYC).", "r²SCAN+rVV10 single point on a slab in our DFT code, with a search for lower electronic states, 2 runs (72 to 76 atoms): 103 to 133 s each on 16 vCPUs (AMD EPYC).", "optB88-vdW single point on a slab in our DFT code, with a search for lower electronic states, 2 runs (72 to 76 atoms): 33 to 43 s each on 16 vCPUs (AMD EPYC).", "RPBE single point on a slab in our DFT code, with a search for lower electronic states, 2 runs (72 to 76 atoms): 35 to 78 s each on 16 vCPUs (AMD EPYC, Intel Xeon).", "rev-vdW-DF2 force constants of an adsorbate by finite differences in our DFT code (76 atoms): 295 s on 16 vCPUs (AMD EPYC)."]}